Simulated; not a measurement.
{"series": "A molecule breaks one of a surface atom's bonds (the etchant: HF; the surface: Si(110), with one H on each top Si atom; the site: 1; the bond: to *SiH (a chain bond); the atom's end groups: F₂; the atom's bonds to the solid: 2; the earlier steps: 1 × HF)", "what_changes": "the proton's relay", "about": "These values are gathered from the members' own records, and the series may have further members that aren't given here. A pair of members is compared in the methods that have both. The methods disagree on it if two put it in opposite orders, each by more than any stated margin, and it's otherwise too close to tell if one is within that margin. Signs are counted likewise. A percentage is null where the mean size is within the margin. Agreement between methods doesn't show that they're right.", "quantities": [{"quantity": "the barrier from the lowest earlier minimum on the surface to the saddle, in eV", "methods_and_checks": [{"for": ["HF"], "about": "Plane-wave PAW DFT on slabs in VASP 6.6.1, with no zero-point terms. A learned potential proposed the structures, r²SCAN+rVV10 converged them, and any other method is a single point on those. Where 17 saddles from the same search were set against experiments, mostly for small molecules on silicon and metals, r²SCAN+rVV10's energy from the gas was off by 0.38 eV on average (70% of their mean size), and too low in 16. Against seven measured activation energies of eliminations from silanes, halodisilanes and germanes in the gas, r²SCAN+rVV10 with zero-point terms was off by 0.18 eV on average (8%), and missed our mark on the changes between like reactions (0.28 eV off, or about 100% of their mean size). On those molecules ωB97M-V (7%) and CCSD(T) (5%) met our marks. The highest step of one atom's removal didn't predict the measured activation energies of eight whole etches of Si and SiO₂, and missed our mark. Three of those, all by halogens or their atoms, had a stage for which no path to a stable product was found, and the other five were off by 0.8 eV on average (about 80%). These checks, and any counts of repeated searches, are from calculations in our DFT code, another code. The quickest 26 of 28 steps that were searched afresh in both codes had the same sort of outcome, though in one a search found only a part of the path. Their r²SCAN+rVV10 barriers and other energies differed by a mean 0.018 eV (under 2%), and by at most 0.05 eV but for two reaction energies (0.13 and 0.28 eV), whose searches probably found different products. The other 2 weren't compared. RPBE has no dispersion term, so can put a state that dispersion binds, as it does a large adsorbed molecule, far too high. The methods' agreement is therefore also counted without it."}, {"for": ["H₂O", "NH₃", "none"], "about": "Plane-wave PAW DFT on slabs in VASP 6.6.1, with no zero-point terms. A learned potential proposed the structures, r²SCAN+rVV10 converged them, and any other method is a single point on those. Where 17 saddles from the same search were set against experiments, mostly for small molecules on silicon and metals, r²SCAN+rVV10's energy from the gas was off by 0.38 eV on average (70% of their mean size), and too low in 16. Against seven measured activation energies of eliminations from silanes, halodisilanes and germanes in the gas, r²SCAN+rVV10 with zero-point terms was off by 0.18 eV on average (8%), and missed our mark on the changes between like reactions (0.28 eV off, or about 100% of their mean size). On those molecules ωB97M-V (7%) and CCSD(T) (5%) met our marks. The highest step of one atom's removal didn't predict the measured activation energies of eight whole etches of Si and SiO₂, and missed our mark. Three of those, all by halogens or their atoms, had a stage for which no path to a stable product was found, and the other five were off by 0.8 eV on average (about 80%). These checks, and any counts of repeated searches, are from calculations in our DFT code, another code. The quickest 26 of 28 steps that were searched afresh in both codes had the same sort of outcome, though in one a search found only a part of the path. Their r²SCAN+rVV10 barriers and other energies differed by a mean 0.018 eV (under 2%), and by at most 0.05 eV but for two reaction energies (0.13 and 0.28 eV), whose searches probably found different products. The other 2 weren't compared. RPBE has no dispersion term, so can put a state that dispersion binds, as it does a large adsorbed molecule, far too high. The methods' agreement is therefore also counted without it. A value “on a cluster” is a hybrid's on the slab, corrected to the named method on a cluster that is cut from it, and so isn't independent of that hybrid's."}], "members": [{"member": "HF", "note": "Its own record lists a doubt. Earlier steps pressed their atoms into a tight place, and the value includes the relief of any strain there.", "r²SCAN+rVV10": 1.52, "HSE06-D3(BJ)": 1.84, "rev-vdW-DF2": 1.47, "RPBE": 1.83}, {"member": "H₂O", "note": "Its own record lists a doubt. Earlier steps pressed their atoms into a tight place, and the value includes the relief of any strain there.", "r²SCAN+rVV10": 1.22, "CCSD(T) on a cluster": 1.68, "HSE06-D3(BJ)": 1.5, "rev-vdW-DF2": 1.27, "RPBE": 1.71, "ωB97M-V on a cluster": 1.58}, {"member": "NH₃", "note": "Earlier steps pressed their atoms into a tight place, and the value includes the relief of any strain there.", "r²SCAN+rVV10": 0.82, "CCSD(T) on a cluster": 0.96, "HSE06-D3(BJ)": 0.94, "rev-vdW-DF2": 0.87, "RPBE": 1.33, "ωB97M-V on a cluster": 0.9}, {"member": "none", "note": "Earlier steps pressed their atoms into a tight place, and the value includes the relief of any strain there.", "r²SCAN+rVV10": 1.17, "CCSD(T) on a cluster": 1.6, "HSE06-D3(BJ)": 1.41, "rev-vdW-DF2": 1.19, "RPBE": 1.41, "ωB97M-V on a cluster": 1.47}], "agreement": {"margin": 0.03, "all methods but RPBE and CCSD(T) on a cluster and ωB97M-V on a cluster": {"on_each_member's_sign": {"agree": 4, "disagree": 0}, "on_each_pair's_order": {"agree": 6, "disagree": 0}}, "all methods": {"on_each_member's_sign": {"agree": 4, "disagree": 0}, "on_each_pair's_order": {"agree": 6, "disagree": 0}}, "HSE06-D3(BJ) against r²SCAN+rVV10": {"on_each_member's_sign": {"agree": 4, "disagree": 0}, "on_each_pair's_order": {"agree": 6, "disagree": 0}, "mean_difference": 0.24, "mean_absolute_difference_as_percent_of_the_mean_size": 20.3, "mean_absolute_difference_in_changes_between_members_as_percent_of_their_mean_size": 29.8}, "rev-vdW-DF2 against r²SCAN+rVV10": {"on_each_member's_sign": {"agree": 4, "disagree": 0}, "on_each_pair's_order": {"agree": 6, "disagree": 0}, "mean_difference": 0.0175, "mean_absolute_difference_as_percent_of_the_mean_size": 3.6, "mean_absolute_difference_in_changes_between_members_as_percent_of_their_mean_size": 15.3}, "RPBE against r²SCAN+rVV10": {"on_each_member's_sign": {"agree": 4, "disagree": 0}, "on_each_pair's_order": {"agree": 6, "disagree": 0}, "mean_difference": 0.388, "mean_absolute_difference_as_percent_of_the_mean_size": 32.8, "mean_absolute_difference_in_changes_between_members_as_percent_of_their_mean_size": 46.0}, "CCSD(T) on a cluster against r²SCAN+rVV10": {"on_each_member's_sign": {"agree": 3, "disagree": 0}, "on_each_pair's_order": {"agree": 3, "disagree": 0}, "mean_difference": 0.343, "mean_absolute_difference_as_percent_of_the_mean_size": 32.1, "mean_absolute_difference_in_changes_between_members_as_percent_of_their_mean_size": 80.0}, "ωB97M-V on a cluster against r²SCAN+rVV10": {"on_each_member's_sign": {"agree": 3, "disagree": 0}, "on_each_pair's_order": {"agree": 3, "disagree": 0}, "mean_difference": 0.247, "mean_absolute_difference_as_percent_of_the_mean_size": 23.1, "mean_absolute_difference_in_changes_between_members_as_percent_of_their_mean_size": 70.0}}}, {"quantity": "the largest rise on the whole way from the reactants to the products, any desorption included, in eV", "methods_and_checks": [{"for": ["HF"], "about": "Plane-wave PAW DFT on slabs in VASP 6.6.1, with no zero-point terms. A learned potential proposed the structures, r²SCAN+rVV10 converged them, and any other method is a single point on those. Where 17 saddles from the same search were set against experiments, mostly for small molecules on silicon and metals, r²SCAN+rVV10's energy from the gas was off by 0.38 eV on average (70% of their mean size), and too low in 16. Against seven measured activation energies of eliminations from silanes, halodisilanes and germanes in the gas, r²SCAN+rVV10 with zero-point terms was off by 0.18 eV on average (8%), and missed our mark on the changes between like reactions (0.28 eV off, or about 100% of their mean size). On those molecules ωB97M-V (7%) and CCSD(T) (5%) met our marks. The highest step of one atom's removal didn't predict the measured activation energies of eight whole etches of Si and SiO₂, and missed our mark. Three of those, all by halogens or their atoms, had a stage for which no path to a stable product was found, and the other five were off by 0.8 eV on average (about 80%). These checks, and any counts of repeated searches, are from calculations in our DFT code, another code. The quickest 26 of 28 steps that were searched afresh in both codes had the same sort of outcome, though in one a search found only a part of the path. Their r²SCAN+rVV10 barriers and other energies differed by a mean 0.018 eV (under 2%), and by at most 0.05 eV but for two reaction energies (0.13 and 0.28 eV), whose searches probably found different products. The other 2 weren't compared. RPBE has no dispersion term, so can put a state that dispersion binds, as it does a large adsorbed molecule, far too high. The methods' agreement is therefore also counted without it."}, {"for": ["H₂O", "NH₃", "none"], "about": "Plane-wave PAW DFT on slabs in VASP 6.6.1, with no zero-point terms. A learned potential proposed the structures, r²SCAN+rVV10 converged them, and any other method is a single point on those. Where 17 saddles from the same search were set against experiments, mostly for small molecules on silicon and metals, r²SCAN+rVV10's energy from the gas was off by 0.38 eV on average (70% of their mean size), and too low in 16. Against seven measured activation energies of eliminations from silanes, halodisilanes and germanes in the gas, r²SCAN+rVV10 with zero-point terms was off by 0.18 eV on average (8%), and missed our mark on the changes between like reactions (0.28 eV off, or about 100% of their mean size). On those molecules ωB97M-V (7%) and CCSD(T) (5%) met our marks. The highest step of one atom's removal didn't predict the measured activation energies of eight whole etches of Si and SiO₂, and missed our mark. Three of those, all by halogens or their atoms, had a stage for which no path to a stable product was found, and the other five were off by 0.8 eV on average (about 80%). These checks, and any counts of repeated searches, are from calculations in our DFT code, another code. The quickest 26 of 28 steps that were searched afresh in both codes had the same sort of outcome, though in one a search found only a part of the path. Their r²SCAN+rVV10 barriers and other energies differed by a mean 0.018 eV (under 2%), and by at most 0.05 eV but for two reaction energies (0.13 and 0.28 eV), whose searches probably found different products. The other 2 weren't compared. RPBE has no dispersion term, so can put a state that dispersion binds, as it does a large adsorbed molecule, far too high. The methods' agreement is therefore also counted without it. A value “on a cluster” is a hybrid's on the slab, corrected to the named method on a cluster that is cut from it, and so isn't independent of that hybrid's."}], "members": [{"member": "HF", "note": "Its own record lists a doubt. Earlier steps pressed their atoms into a tight place, and the value includes the relief of any strain there.", "r²SCAN+rVV10": 1.52, "HSE06-D3(BJ)": 1.84, "rev-vdW-DF2": 1.47, "RPBE": 1.83}, {"member": "H₂O", "note": "Its own record lists a doubt. Earlier steps pressed their atoms into a tight place, and the value includes the relief of any strain there.", "r²SCAN+rVV10": 1.22, "CCSD(T) on a cluster": 1.68, "HSE06-D3(BJ)": 1.5, "rev-vdW-DF2": 1.27, "RPBE": 1.71, "ωB97M-V on a cluster": 1.58}, {"member": "NH₃", "note": "Earlier steps pressed their atoms into a tight place, and the value includes the relief of any strain there.", "r²SCAN+rVV10": 0.82, "CCSD(T) on a cluster": 0.96, "HSE06-D3(BJ)": 0.94, "rev-vdW-DF2": 0.87, "RPBE": 1.33, "ωB97M-V on a cluster": 0.9}, {"member": "none", "note": "Earlier steps pressed their atoms into a tight place, and the value includes the relief of any strain there.", "r²SCAN+rVV10": 1.17, "CCSD(T) on a cluster": 1.6, "HSE06-D3(BJ)": 1.41, "rev-vdW-DF2": 1.19, "RPBE": 1.41, "ωB97M-V on a cluster": 1.47}], "agreement": {"margin": 0.03, "all methods but RPBE and CCSD(T) on a cluster and ωB97M-V on a cluster": {"on_each_member's_sign": {"agree": 4, "disagree": 0}, "on_each_pair's_order": {"agree": 6, "disagree": 0}}, "all methods": {"on_each_member's_sign": {"agree": 4, "disagree": 0}, "on_each_pair's_order": {"agree": 6, "disagree": 0}}, "HSE06-D3(BJ) against r²SCAN+rVV10": {"on_each_member's_sign": {"agree": 4, "disagree": 0}, "on_each_pair's_order": {"agree": 6, "disagree": 0}, "mean_difference": 0.24, "mean_absolute_difference_as_percent_of_the_mean_size": 20.3, "mean_absolute_difference_in_changes_between_members_as_percent_of_their_mean_size": 29.8}, "rev-vdW-DF2 against r²SCAN+rVV10": {"on_each_member's_sign": {"agree": 4, "disagree": 0}, "on_each_pair's_order": {"agree": 6, "disagree": 0}, "mean_difference": 0.0175, "mean_absolute_difference_as_percent_of_the_mean_size": 3.6, "mean_absolute_difference_in_changes_between_members_as_percent_of_their_mean_size": 15.3}, "RPBE against r²SCAN+rVV10": {"on_each_member's_sign": {"agree": 4, "disagree": 0}, "on_each_pair's_order": {"agree": 6, "disagree": 0}, "mean_difference": 0.388, "mean_absolute_difference_as_percent_of_the_mean_size": 32.8, "mean_absolute_difference_in_changes_between_members_as_percent_of_their_mean_size": 46.0}, "CCSD(T) on a cluster against r²SCAN+rVV10": {"on_each_member's_sign": {"agree": 3, "disagree": 0}, "on_each_pair's_order": {"agree": 3, "disagree": 0}, "mean_difference": 0.343, "mean_absolute_difference_as_percent_of_the_mean_size": 32.1, "mean_absolute_difference_in_changes_between_members_as_percent_of_their_mean_size": 80.0}, "ωB97M-V on a cluster against r²SCAN+rVV10": {"on_each_member's_sign": {"agree": 3, "disagree": 0}, "on_each_pair's_order": {"agree": 3, "disagree": 0}, "mean_difference": 0.247, "mean_absolute_difference_as_percent_of_the_mean_size": 23.1, "mean_absolute_difference_in_changes_between_members_as_percent_of_their_mean_size": 70.0}}}, {"quantity": "the saddle's energy from the gas, in eV", "methods_and_checks": [{"for": ["HF"], "about": "Plane-wave PAW DFT on slabs in VASP 6.6.1, with no zero-point terms. A learned potential proposed the structures, r²SCAN+rVV10 converged them, and any other method is a single point on those. Where 17 saddles from the same search were set against experiments, mostly for small molecules on silicon and metals, r²SCAN+rVV10's energy from the gas was off by 0.38 eV on average (70% of their mean size), and too low in 16. Against seven measured activation energies of eliminations from silanes, halodisilanes and germanes in the gas, r²SCAN+rVV10 with zero-point terms was off by 0.18 eV on average (8%), and missed our mark on the changes between like reactions (0.28 eV off, or about 100% of their mean size). On those molecules ωB97M-V (7%) and CCSD(T) (5%) met our marks. The highest step of one atom's removal didn't predict the measured activation energies of eight whole etches of Si and SiO₂, and missed our mark. Three of those, all by halogens or their atoms, had a stage for which no path to a stable product was found, and the other five were off by 0.8 eV on average (about 80%). These checks, and any counts of repeated searches, are from calculations in our DFT code, another code. The quickest 26 of 28 steps that were searched afresh in both codes had the same sort of outcome, though in one a search found only a part of the path. Their r²SCAN+rVV10 barriers and other energies differed by a mean 0.018 eV (under 2%), and by at most 0.05 eV but for two reaction energies (0.13 and 0.28 eV), whose searches probably found different products. The other 2 weren't compared. RPBE has no dispersion term, so can put a state that dispersion binds, as it does a large adsorbed molecule, far too high. The methods' agreement is therefore also counted without it."}, {"for": ["H₂O", "NH₃", "none"], "about": "Plane-wave PAW DFT on slabs in VASP 6.6.1, with no zero-point terms. A learned potential proposed the structures, r²SCAN+rVV10 converged them, and any other method is a single point on those. Where 17 saddles from the same search were set against experiments, mostly for small molecules on silicon and metals, r²SCAN+rVV10's energy from the gas was off by 0.38 eV on average (70% of their mean size), and too low in 16. Against seven measured activation energies of eliminations from silanes, halodisilanes and germanes in the gas, r²SCAN+rVV10 with zero-point terms was off by 0.18 eV on average (8%), and missed our mark on the changes between like reactions (0.28 eV off, or about 100% of their mean size). On those molecules ωB97M-V (7%) and CCSD(T) (5%) met our marks. The highest step of one atom's removal didn't predict the measured activation energies of eight whole etches of Si and SiO₂, and missed our mark. Three of those, all by halogens or their atoms, had a stage for which no path to a stable product was found, and the other five were off by 0.8 eV on average (about 80%). These checks, and any counts of repeated searches, are from calculations in our DFT code, another code. The quickest 26 of 28 steps that were searched afresh in both codes had the same sort of outcome, though in one a search found only a part of the path. Their r²SCAN+rVV10 barriers and other energies differed by a mean 0.018 eV (under 2%), and by at most 0.05 eV but for two reaction energies (0.13 and 0.28 eV), whose searches probably found different products. The other 2 weren't compared. RPBE has no dispersion term, so can put a state that dispersion binds, as it does a large adsorbed molecule, far too high. The methods' agreement is therefore also counted without it. A value “on a cluster” is a hybrid's on the slab, corrected to the named method on a cluster that is cut from it, and so isn't independent of that hybrid's."}], "members": [{"member": "HF", "note": "Its own record lists a doubt. Earlier steps pressed their atoms into a tight place, and the value includes the relief of any strain there.", "r²SCAN+rVV10": 0.8, "HSE06-D3(BJ)": 1.22, "rev-vdW-DF2": 0.82, "RPBE": 1.56}, {"member": "H₂O", "note": "Its own record lists a doubt. Earlier steps pressed their atoms into a tight place, and the value includes the relief of any strain there.", "r²SCAN+rVV10": 0.38, "CCSD(T) on a cluster": 1.0, "HSE06-D3(BJ)": 0.74, "rev-vdW-DF2": 0.49, "RPBE": 1.33, "ωB97M-V on a cluster": 0.84}, {"member": "NH₃", "note": "Earlier steps pressed their atoms into a tight place, and the value includes the relief of any strain there.", "r²SCAN+rVV10": -0.21, "CCSD(T) on a cluster": 0.15, "HSE06-D3(BJ)": 0.01, "rev-vdW-DF2": -0.09, "RPBE": 0.81, "ωB97M-V on a cluster": 0.03}, {"member": "none", "note": "Earlier steps pressed their atoms into a tight place, and the value includes the relief of any strain there.", "r²SCAN+rVV10": 0.9, "CCSD(T) on a cluster": 1.37, "HSE06-D3(BJ)": 1.16, "rev-vdW-DF2": 0.94, "RPBE": 1.31, "ωB97M-V on a cluster": 1.23}], "agreement": {"margin": 0.03, "all methods but RPBE and CCSD(T) on a cluster and ωB97M-V on a cluster": {"on_each_member's_sign": {"agree": 3, "disagree": 0, "too_close_to_tell": 1}, "on_each_pair's_order": {"agree": 5, "disagree": 1}}, "all methods": {"on_each_member's_sign": {"agree": 3, "disagree": 1}, "on_each_pair's_order": {"agree": 4, "disagree": 1, "too_close_to_tell": 1}}, "HSE06-D3(BJ) against r²SCAN+rVV10": {"on_each_member's_sign": {"agree": 3, "disagree": 0, "too_close_to_tell": 1}, "on_each_pair's_order": {"agree": 5, "disagree": 1}, "mean_difference": 0.315, "mean_absolute_difference_as_percent_of_the_mean_size": 55.0, "mean_absolute_difference_in_changes_between_members_as_percent_of_their_mean_size": 18.7}, "rev-vdW-DF2 against r²SCAN+rVV10": {"on_each_member's_sign": {"agree": 4, "disagree": 0}, "on_each_pair's_order": {"agree": 6, "disagree": 0}, "mean_difference": 0.0725, "mean_absolute_difference_as_percent_of_the_mean_size": 12.7, "mean_absolute_difference_in_changes_between_members_as_percent_of_their_mean_size": 9.9}, "RPBE against r²SCAN+rVV10": {"on_each_member's_sign": {"agree": 3, "disagree": 1}, "on_each_pair's_order": {"agree": 4, "disagree": 1, "too_close_to_tell": 1}, "mean_difference": 0.785, "mean_absolute_difference_as_percent_of_the_mean_size": 137.1, "mean_absolute_difference_in_changes_between_members_as_percent_of_their_mean_size": 53.9}, "CCSD(T) on a cluster against r²SCAN+rVV10": {"on_each_member's_sign": {"agree": 2, "disagree": 1}, "on_each_pair's_order": {"agree": 3, "disagree": 0}, "mean_difference": 0.483, "mean_absolute_difference_as_percent_of_the_mean_size": 97.3, "mean_absolute_difference_in_changes_between_members_as_percent_of_their_mean_size": 23.4}, "ωB97M-V on a cluster against r²SCAN+rVV10": {"on_each_member's_sign": {"agree": 2, "disagree": 0, "too_close_to_tell": 1}, "on_each_pair's_order": {"agree": 3, "disagree": 0}, "mean_difference": 0.343, "mean_absolute_difference_as_percent_of_the_mean_size": 69.1, "mean_absolute_difference_in_changes_between_members_as_percent_of_their_mean_size": 19.8}}}, {"quantity": "the adsorption energy, in eV", "methods_and_checks": [{"for": ["HF"], "about": "Plane-wave PAW DFT on slabs in VASP 6.6.1, with no zero-point terms. A learned potential proposed the structures, r²SCAN+rVV10 converged them, and any other method is a single point on those. Where 17 saddles from the same search were set against experiments, mostly for small molecules on silicon and metals, r²SCAN+rVV10's energy from the gas was off by 0.38 eV on average (70% of their mean size), and too low in 16. Against seven measured activation energies of eliminations from silanes, halodisilanes and germanes in the gas, r²SCAN+rVV10 with zero-point terms was off by 0.18 eV on average (8%), and missed our mark on the changes between like reactions (0.28 eV off, or about 100% of their mean size). On those molecules ωB97M-V (7%) and CCSD(T) (5%) met our marks. The highest step of one atom's removal didn't predict the measured activation energies of eight whole etches of Si and SiO₂, and missed our mark. Three of those, all by halogens or their atoms, had a stage for which no path to a stable product was found, and the other five were off by 0.8 eV on average (about 80%). These checks, and any counts of repeated searches, are from calculations in our DFT code, another code. The quickest 26 of 28 steps that were searched afresh in both codes had the same sort of outcome, though in one a search found only a part of the path. Their r²SCAN+rVV10 barriers and other energies differed by a mean 0.018 eV (under 2%), and by at most 0.05 eV but for two reaction energies (0.13 and 0.28 eV), whose searches probably found different products. The other 2 weren't compared. RPBE has no dispersion term, so can put a state that dispersion binds, as it does a large adsorbed molecule, far too high. The methods' agreement is therefore also counted without it."}, {"for": ["H₂O", "NH₃", "none"], "about": "Plane-wave PAW DFT on slabs in VASP 6.6.1, with no zero-point terms. A learned potential proposed the structures, r²SCAN+rVV10 converged them, and any other method is a single point on those. Where 17 saddles from the same search were set against experiments, mostly for small molecules on silicon and metals, r²SCAN+rVV10's energy from the gas was off by 0.38 eV on average (70% of their mean size), and too low in 16. Against seven measured activation energies of eliminations from silanes, halodisilanes and germanes in the gas, r²SCAN+rVV10 with zero-point terms was off by 0.18 eV on average (8%), and missed our mark on the changes between like reactions (0.28 eV off, or about 100% of their mean size). On those molecules ωB97M-V (7%) and CCSD(T) (5%) met our marks. The highest step of one atom's removal didn't predict the measured activation energies of eight whole etches of Si and SiO₂, and missed our mark. Three of those, all by halogens or their atoms, had a stage for which no path to a stable product was found, and the other five were off by 0.8 eV on average (about 80%). These checks, and any counts of repeated searches, are from calculations in our DFT code, another code. The quickest 26 of 28 steps that were searched afresh in both codes had the same sort of outcome, though in one a search found only a part of the path. Their r²SCAN+rVV10 barriers and other energies differed by a mean 0.018 eV (under 2%), and by at most 0.05 eV but for two reaction energies (0.13 and 0.28 eV), whose searches probably found different products. The other 2 weren't compared. RPBE has no dispersion term, so can put a state that dispersion binds, as it does a large adsorbed molecule, far too high. The methods' agreement is therefore also counted without it. A value “on a cluster” is a hybrid's on the slab, corrected to the named method on a cluster that is cut from it, and so isn't independent of that hybrid's."}], "members": [{"member": "HF", "note": "Its own record lists a doubt. Earlier steps pressed their atoms into a tight place, and the value includes the relief of any strain there.", "r²SCAN+rVV10": -0.73, "HSE06-D3(BJ)": -0.61, "rev-vdW-DF2": -0.65, "RPBE": -0.27}, {"member": "H₂O", "note": "Its own record lists a doubt. Earlier steps pressed their atoms into a tight place, and the value includes the relief of any strain there.", "r²SCAN+rVV10": -0.84, "CCSD(T) on a cluster": -0.68, "HSE06-D3(BJ)": -0.76, "rev-vdW-DF2": -0.78, "RPBE": -0.38, "ωB97M-V on a cluster": -0.74}, {"member": "NH₃", "note": "Earlier steps pressed their atoms into a tight place, and the value includes the relief of any strain there.", "r²SCAN+rVV10": -1.0, "CCSD(T) on a cluster": -0.81, "HSE06-D3(BJ)": -0.92, "rev-vdW-DF2": -0.96, "RPBE": -0.51, "ωB97M-V on a cluster": -0.88}, {"member": "none", "note": "Earlier steps pressed their atoms into a tight place, and the value includes the relief of any strain there.", "r²SCAN+rVV10": -0.27, "CCSD(T) on a cluster": -0.23, "HSE06-D3(BJ)": -0.25, "rev-vdW-DF2": -0.25, "RPBE": -0.1, "ωB97M-V on a cluster": -0.24}], "agreement": {"margin": 0.03, "all methods but RPBE and CCSD(T) on a cluster and ωB97M-V on a cluster": {"on_each_member's_sign": {"agree": 4, "disagree": 0}, "on_each_pair's_order": {"agree": 6, "disagree": 0}}, "all methods": {"on_each_member's_sign": {"agree": 4, "disagree": 0}, "on_each_pair's_order": {"agree": 6, "disagree": 0}}, "HSE06-D3(BJ) against r²SCAN+rVV10": {"on_each_member's_sign": {"agree": 4, "disagree": 0}, "on_each_pair's_order": {"agree": 6, "disagree": 0}, "mean_difference": 0.075, "mean_absolute_difference_as_percent_of_the_mean_size": 10.6, "mean_absolute_difference_in_changes_between_members_as_percent_of_their_mean_size": 13.0}, "rev-vdW-DF2 against r²SCAN+rVV10": {"on_each_member's_sign": {"agree": 4, "disagree": 0}, "on_each_pair's_order": {"agree": 6, "disagree": 0}, "mean_difference": 0.05, "mean_absolute_difference_as_percent_of_the_mean_size": 7.0, "mean_absolute_difference_in_changes_between_members_as_percent_of_their_mean_size": 8.7}, "RPBE against r²SCAN+rVV10": {"on_each_member's_sign": {"agree": 4, "disagree": 0}, "on_each_pair's_order": {"agree": 6, "disagree": 0}, "mean_difference": 0.395, "mean_absolute_difference_as_percent_of_the_mean_size": 55.6, "mean_absolute_difference_in_changes_between_members_as_percent_of_their_mean_size": 41.7}, "CCSD(T) on a cluster against r²SCAN+rVV10": {"on_each_member's_sign": {"agree": 3, "disagree": 0}, "on_each_pair's_order": {"agree": 3, "disagree": 0}, "mean_difference": 0.13, "mean_absolute_difference_as_percent_of_the_mean_size": 18.5, "mean_absolute_difference_in_changes_between_members_as_percent_of_their_mean_size": 20.5}, "ωB97M-V on a cluster against r²SCAN+rVV10": {"on_each_member's_sign": {"agree": 3, "disagree": 0}, "on_each_pair's_order": {"agree": 3, "disagree": 0}, "mean_difference": 0.0833, "mean_absolute_difference_as_percent_of_the_mean_size": 11.8, "mean_absolute_difference_in_changes_between_members_as_percent_of_their_mean_size": 12.3}}}, {"quantity": "the reaction energy, in eV", "methods_and_checks": [{"for": ["HF"], "about": "Plane-wave PAW DFT on slabs in VASP 6.6.1, with no zero-point terms. A learned potential proposed the structures, r²SCAN+rVV10 converged them, and any other method is a single point on those. Where 17 saddles from the same search were set against experiments, mostly for small molecules on silicon and metals, r²SCAN+rVV10's energy from the gas was off by 0.38 eV on average (70% of their mean size), and too low in 16. Against seven measured activation energies of eliminations from silanes, halodisilanes and germanes in the gas, r²SCAN+rVV10 with zero-point terms was off by 0.18 eV on average (8%), and missed our mark on the changes between like reactions (0.28 eV off, or about 100% of their mean size). On those molecules ωB97M-V (7%) and CCSD(T) (5%) met our marks. The highest step of one atom's removal didn't predict the measured activation energies of eight whole etches of Si and SiO₂, and missed our mark. Three of those, all by halogens or their atoms, had a stage for which no path to a stable product was found, and the other five were off by 0.8 eV on average (about 80%). These checks, and any counts of repeated searches, are from calculations in our DFT code, another code. The quickest 26 of 28 steps that were searched afresh in both codes had the same sort of outcome, though in one a search found only a part of the path. Their r²SCAN+rVV10 barriers and other energies differed by a mean 0.018 eV (under 2%), and by at most 0.05 eV but for two reaction energies (0.13 and 0.28 eV), whose searches probably found different products. The other 2 weren't compared. RPBE has no dispersion term, so can put a state that dispersion binds, as it does a large adsorbed molecule, far too high. The methods' agreement is therefore also counted without it. A relay comes back unchanged, so it can't change this energy. Any differences here only show which forms of the surface and the product each case's search found."}, {"for": ["H₂O", "NH₃", "none"], "about": "Plane-wave PAW DFT on slabs in VASP 6.6.1, with no zero-point terms. A learned potential proposed the structures, r²SCAN+rVV10 converged them, and any other method is a single point on those. Where 17 saddles from the same search were set against experiments, mostly for small molecules on silicon and metals, r²SCAN+rVV10's energy from the gas was off by 0.38 eV on average (70% of their mean size), and too low in 16. Against seven measured activation energies of eliminations from silanes, halodisilanes and germanes in the gas, r²SCAN+rVV10 with zero-point terms was off by 0.18 eV on average (8%), and missed our mark on the changes between like reactions (0.28 eV off, or about 100% of their mean size). On those molecules ωB97M-V (7%) and CCSD(T) (5%) met our marks. The highest step of one atom's removal didn't predict the measured activation energies of eight whole etches of Si and SiO₂, and missed our mark. Three of those, all by halogens or their atoms, had a stage for which no path to a stable product was found, and the other five were off by 0.8 eV on average (about 80%). These checks, and any counts of repeated searches, are from calculations in our DFT code, another code. The quickest 26 of 28 steps that were searched afresh in both codes had the same sort of outcome, though in one a search found only a part of the path. Their r²SCAN+rVV10 barriers and other energies differed by a mean 0.018 eV (under 2%), and by at most 0.05 eV but for two reaction energies (0.13 and 0.28 eV), whose searches probably found different products. The other 2 weren't compared. RPBE has no dispersion term, so can put a state that dispersion binds, as it does a large adsorbed molecule, far too high. The methods' agreement is therefore also counted without it. A value “on a cluster” is a hybrid's on the slab, corrected to the named method on a cluster that is cut from it, and so isn't independent of that hybrid's. A relay comes back unchanged, so it can't change this energy. Any differences here only show which forms of the surface and the product each case's search found."}], "members": [{"member": "HF", "note": "Its own record lists a doubt. Earlier steps pressed their atoms into a tight place, and the value includes the relief of any strain there. It's to the lowest product found. The path's own is -0.77 eV in r²SCAN+rVV10.", "r²SCAN+rVV10": -0.92, "HSE06-D3(BJ)": -0.69, "rev-vdW-DF2": -0.72, "RPBE": -0.19}, {"member": "H₂O", "note": "Its own record lists a doubt. Earlier steps pressed their atoms into a tight place, and the value includes the relief of any strain there. It's to the lowest product found. The path's own is -0.77 eV in r²SCAN+rVV10.", "r²SCAN+rVV10": -0.92, "HSE06-D3(BJ)": -0.7, "rev-vdW-DF2": -0.71, "RPBE": -0.17}, {"member": "NH₃", "note": "Earlier steps pressed their atoms into a tight place, and the value includes the relief of any strain there.", "r²SCAN+rVV10": -0.92, "CCSD(T) on a cluster": -0.95, "HSE06-D3(BJ)": -0.69, "rev-vdW-DF2": -0.72, "RPBE": -0.18, "ωB97M-V on a cluster": -0.99}, {"member": "none", "note": "Earlier steps pressed their atoms into a tight place, and the value includes the relief of any strain there. It's to the lowest product found. The path's own is -0.77 eV in r²SCAN+rVV10.", "r²SCAN+rVV10": -0.92, "HSE06-D3(BJ)": -0.7, "rev-vdW-DF2": -0.71, "RPBE": -0.17}], "agreement": {"margin": 0.03, "all methods but RPBE and CCSD(T) on a cluster and ωB97M-V on a cluster": {"on_each_member's_sign": {"agree": 4, "disagree": 0}, "on_each_pair's_order": {"agree": 0, "disagree": 0, "too_close_to_tell": 6}}, "all methods": {"on_each_member's_sign": {"agree": 4, "disagree": 0}, "on_each_pair's_order": {"agree": 0, "disagree": 0, "too_close_to_tell": 6}}, "HSE06-D3(BJ) against r²SCAN+rVV10": {"on_each_member's_sign": {"agree": 4, "disagree": 0}, "on_each_pair's_order": {"agree": 0, "disagree": 0, "too_close_to_tell": 6}, "mean_difference": 0.225, "mean_absolute_difference_as_percent_of_the_mean_size": 24.5, "mean_absolute_difference_in_changes_between_members_as_percent_of_their_mean_size": null}, "rev-vdW-DF2 against r²SCAN+rVV10": {"on_each_member's_sign": {"agree": 4, "disagree": 0}, "on_each_pair's_order": {"agree": 0, "disagree": 0, "too_close_to_tell": 6}, "mean_difference": 0.205, "mean_absolute_difference_as_percent_of_the_mean_size": 22.3, "mean_absolute_difference_in_changes_between_members_as_percent_of_their_mean_size": null}, "RPBE against r²SCAN+rVV10": {"on_each_member's_sign": {"agree": 4, "disagree": 0}, "on_each_pair's_order": {"agree": 0, "disagree": 0, "too_close_to_tell": 6}, "mean_difference": 0.742, "mean_absolute_difference_as_percent_of_the_mean_size": 80.7, "mean_absolute_difference_in_changes_between_members_as_percent_of_their_mean_size": null}}}]}